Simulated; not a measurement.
{"formula": "C9H5CrNO4", "space_group": "P2_1/c", "property": "point defect", "of": {"defect": "H vacancy", "site": ["H", "4e", 0.4654, 0.1627, 0.9863]}, "method": {"name": "r²SCAN+rVV10 supercell at one k-point, searched from several starting structures in PBEsol, corrected for its size, and set against HSE06's band edges", "program": "VASP 6.6.1, with our DFT code for the band edges and the permittivity, our DFT code for the search for higher spins, and pydefect 0.10.1 for the correction"}, "notes": ["Charges from +3 to −1 were calculated, in a supercell of 160 atoms whose images lie 11.8 Å apart. There, at one mean-value k-point, away from Γ, VASP relaxed ten defect structures with PBEsol, and then, with r²SCAN+rVV10, the best at each charge that the defect held. A relaxation stops, often at its first step in the second functional, once it is predicted to gain under 4 meV more in the first or 8 meV in the second, and that gain is counted. One that runs out of steps may have up to 50 meV left. The size correction (after Kumagai and Oba) uses a static permittivity of 3.4 to 5.1 by axis. Of three sites it is on the one that is lowest at a charge of +1, by 1.50 and 1.81 eV in PBEsol. Its other charges were started only there, and on another site its levels may differ. Of the five sites that H has, only three were calculated."], "caution": "Some of these results are doubtful; see the notes after them.", "structure": {"cell": {"a": 8.034, "b": 8.649, "c": 12.199, "beta": 91.98}, "sites": [["N", "4e", 0.229, 0.0442, 0.4038], ["H", "4e", 0.0557, 0.6007, 0.828], ["H", "4e", 0.1303, 0.6673, 0.5582], ["H", "4e", 0.1807, 0.5813, 0.1518], ["H", "4e", 0.1619, 0.1018, 1.0066], ["H", "4e", 0.4654, 0.1627, 0.9863], ["Cr", "4e", 0.4415, 0.5935, 0.8856], ["C", "4e", 0.0283, 0.7469, 0.5693], ["C", "4e", 0.0574, 0.6123, 0.1215], ["C", "4e", 0.074, 0.0108, 0.367], ["C", "4e", 0.1318, 0.2107, 0.9672], ["C", "4e", 0.2584, 0.1826, 0.4509], ["C", "4e", 0.3331, 0.7257, 0.3613], ["C", "4e", 0.3653, 0.1656, 0.6706], ["C", "4e", 0.3974, 0.5524, 0.7389], ["C", "4e", 0.4325, 0.2154, 0.48], ["O", "4e", 0.2458, 0.211, 0.7103], ["O", "4e", 0.2647, 0.6081, 0.3498], ["O", "4e", 0.3665, 0.5343, 0.6466], ["O", "4e", 0.4533, 0.6182, 0.0543]], "relaxed_in": "r²SCAN+rVV10", "starting_structure": "a measured one from the Crystallography Open Database"}, "values": {"host_band_gap_eV": 2.69, "stable_charges": null, "transition_levels": [{"charges": "+1/0", "above_valence_band_eV": null, "below_conduction_band_eV": null}, {"charges": "0/-1", "above_valence_band_eV": 2.63, "below_conduction_band_eV": 0.06}], "formation_energy_with_fermi_level_at_valence_band_top_eV": {"+1": null, "0": 1.46, "-1": 4.08}, "formation_energy_with_fermi_level_in_mid_gap_eV": 1.46, "growth_for_these_energies": {"chemical_potentials_from_elements_at_0_K_eV": {"H": -0.45}, "in_equilibrium_with": ["the phases into which the crystal would decompose, in its place", "elemental C", "solid NH₄CH₂O₂N from the Materials Project", "solid NH₄HCO₃ from the Materials Project", "solid (NH₄)₄(CO₃)(HCO₃)₂·H₂O from the Materials Project"]}, "unpaired_electrons": {"+1": 0, "0": 1, "-1": null}}, "ground_state": {"method": "r²SCAN+rVV10", "program": "our DFT code", "energy_above_hull_meV_per_atom": 393, "magnetic_order": "none"}, "notes_on_the_results": {"notes": ["Aligned by the mean electrostatic potential, HSE06's valence-band top lies 0.54 eV below r²SCAN+rVV10's, and its conduction-band bottom 0.43 eV above r²SCAN+rVV10's, whose gap is 1.73 eV with the supercell's settings. Unless it is said below, a deep level stays put while those edges move, so its depth changes by that edge's shift.", "At a charge of +1, its nearest C (at first 1.09 Å away) moves about 0.3 Å outwards. At a charge of 0, with one unpaired electron and 64% of the atoms' spin on one C and one Cr, its nearest C (at first 1.09 Å away) moves about 0.1 Å outwards. At a charge of −1, its nearest C (at first 1.09 Å away) moves by under 0.05 Å on average.", "By these energies the crystal can't form from H₂, N₂ and O₂ at 1000 K and 1 bar (−0.71 eV for H, −1.03 eV for N and −1.10 eV for O), so, of the growths that its competing phases allow, the one that needs the least of those gases is taken, whether or not it is the best. These energies put the crystal 393 meV per atom above its competing phases of other formulas, so it is taken as level with them, which narrows the chemical potentials' range or fixes them.", "Where a closed shell's last filled and first empty orbitals lay close in energy and were at least partly localised, our DFT code relaxed it in r²SCAN+rVV10 both without spin and as a triplet. For the charge of +1, where they lay 0.65 eV apart, the triplet puts a hole into the valence band, and so isn't counted as a state of the defect; its total energy is 0.59 eV higher than the closed shell's. For the charge of −1, where they lay 0.12 eV apart, the triplet puts an electron into the conduction band, and so isn't counted as a state of the defect; its total energy is 0.02 eV lower than the closed shell's. With the true, wider gap the defect might hold such a triplet, so the spin at −1 is unsure in r²SCAN+rVV10. No state with opposed spins and no net moment was sought.", "The following capture's numbers are only for information, and aren't settled, since the energy of one of its two charges isn't. At a charge of +1 the defect can capture an electron from the conduction-band bottom, which frees 2.01 eV. The atoms then move, by 1.8 amu^½ Å in mass-weighted distance, and give 0.55 eV to phonons, so the emission peaks at 1.46 eV. Of that relaxation, 0.08 eV is the correction for the cell's size, mostly for the ions' polarisation beyond it. The motion and its forces are only those within the cell. By the forces that set off that motion, the phonons' mean energy is 109 meV. That makes the band 0.58 eV wide at half its height in the cold, and 0.59 eV at 300 K. The classical barrier to capture and the Huang–Rhys factor are too sensitive to the small forces that were left on the initial structure to be given. Any error in HSE06's gap passes into these energies. Stiff modes rule the phonons' mean energy, so a Huang–Rhys factor made from it would be a lower bound. The electron is taken from its band's edge, though by this method it first traps itself in this crystal, by perhaps 0.25 eV, which would lower the zero-phonon line by as much. In our tests in GaN, this method's emission peaks were 0.15 to 0.9 eV too low.", "This method gives each carrier all of its band edge's move from r²SCAN to HSE06, or none of it, though a carrier may really take a part. Carriers that several atoms near the defect share are given none, which may leave the calculated state too low at a charge of +1. So the energy at a charge of +1 turns on that, and isn't settled. That leaves the list of stable charges and the level (+1/0) unsettled.", "These numbers aren't settled, and are only for information. The charges that came out stable are +1, 0 and −1. With the Fermi level at the valence-band top, the formation energy came out at 0.77 eV at a charge of +1. Counted from the valence-band top, the runs put the level (+1/0) at 0.68 eV.", "No growth is in equilibrium with so unstable a crystal. Its own atoms' chemical potentials are on average 0.39 eV higher than those that are used, and one element's may be many times that, which would shift the formation energies, but not the levels.", "The level (0/−1) lies inside r²SCAN's own conduction band, and would leave the gap if it moved with that edge to HSE06's. The level (0/−1) lies so near the conduction-band bottom that the charge −1 may not be stable. By this method, the last electron at a charge of −1 is bound hardly more deeply, if at all, than one that traps itself in the perfect crystal, which gains perhaps 0.25 eV with its self-interaction avoided. So it may belong or pass to the host, and that charge may not be stable. In such a compound of Cr, HSE06's gap may be too wide as well as too narrow, and the levels' depths err with it. The edges' error also passes into the formation energies of charged states, and of those with a shallow or localised carrier.", "The remaining notes are on the crystal's structure and ground state.", "Its volume ends 8% smaller than in the measured structure from which it began. The calculation leaves out thermal and zero-point expansion.", "In our tests on crystals of molecules, so narrow a gap in r²SCAN+rVV10 was typically 25 to 40% narrower than HSE06's."], "on_the_method": {"known_error": "This sort of defect wasn't checked systematically, but donors' levels deeper than 0.1 eV were 0.4 eV from measured ones on average, and anion vacancies' 0.6 eV; formation energies were 0.5 eV off for Schottky and Frenkel pairs, nearly all in halides, and a like calculation of neutral oxygen vacancies was 0.8 eV off."}}, "run_times": {"this_property": ["Our DFT code, r²SCAN single point, 2 runs (80 atoms): 8 s (12 k-points) and 38 s (60 k-points) on 16 vCPUs.", "Our DFT code, r²SCAN single point with band energies, 3 runs (80 atoms): from 21 s (12 k-points, bands at 29 k-points) to 40 s (12 k-points, bands at 81 k-points) on 16 vCPUs, summing to 89 s.", "Our DFT code, HSE06 single point with band energies (80 atoms, 12 k-points, bands at 1 k-point): 5.1 min on 32 vCPUs (Intel Xeon).", "Our DFT code, r²SCAN DFPT Γ-point phonons, permittivity and Born charges with their ground state (80 atoms, 24 k-points, further k-points of its own for the field's response): 14 min on 16 vCPUs (Intel Xeon).", "pydefect, finite-size charge corrections, 12 runs: 2 to 3 s each on 4 vCPUs, summing to 28 s.", "Our DFT code, r²SCAN+rVV10 relaxation of a supercell's atoms, to compare its spins, 2 runs (159 atoms, 1 k-point, 4 steps): 3.9 to 9.1 min each on 4 vCPUs (Intel Xeon).", "Our DFT code, r²SCAN+rVV10 relaxation of a supercell's atoms, to compare its spins, 2 runs (159 atoms, 1 k-point, spin-polarised): 4.9 min (6 steps) and 15 min (7 steps) on 16 vCPUs (Intel Xeon).", "Its runs, timed or not, include those on the perfect crystal, and any on an element, but not those behind its hull of competing phases."]}}